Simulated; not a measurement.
{"formula": "Sr5IrSnN2", "space_group": "P4/mmm", "property": "Mössbauer parameters", "of": {"nucleus": "193Ir"}, "method": {"name": "r²SCAN+rVV10", "program": "dft", "known_error": "These runs use the DFT code's usual PAW data, as the ground state did."}, "notes": ["The hyperfine field rests on the calculated magnetic order, leaves out its orbital and dipolar parts, which can be as large, and isn't given as a value. It has hardly been tested at this nucleus, and may be several times off.", "Spin–orbit coupling is left out, which can move the gradients at and beside Ir and Sn. In our tests it moved some heavy elements' by next to nothing, and Bi's in Bi₂Se₃ by over half.", "The gradients are those of the magnetic state, whose order, uneven filling of the orbitals or slight distortion can give a site a gradient or an asymmetry that the structure's symmetry forbids.", "The gradient at Ir depends on how its open d shell is filled, which spin–orbit coupling, left out here, can change. In our tests on four salts of Fe with nearly degenerate d orbitals, the splittings were mostly 1.6 to 3 times too large.", "The remaining notes are on the crystal's structure and ground state.", "The magnetic orders were compared without spin–orbit coupling, which is strong on Ir, and can change which is lowest.", "r²SCAN+rVV10 can give a metal moments that are too large, or that the real one lacks, and can choose the wrong order."], "values": {"sites": {"Ir": {"isomer_shift_mm_per_s": 1.94, "quadrupole_splitting_mm_per_s": -11.05, "Vzz_1e21_V_per_m2": -71.6, "asymmetry": 0, "Vzz_axis": "along c (towards a neighbouring N)", "contact_hyperfine_field_T": null}}}, "structure": {"cell": {"a": 5.279, "c": 8.908}, "sites": [["Sr", "1a", 0, 0, 0], ["Sr", "4i", 0, 0.5, 0.2838], ["Ir", "1b", 0, 0, 0.5], ["Sn", "1c", 0.5, 0.5, 0], ["N", "2g", 0, 0, 0.2838]], "relaxed_in": "r²SCAN+rVV10", "starting_structure": "a calculated one from the Alexandria database"}, "ground_state": {"method": "r²SCAN+rVV10", "program": "dft", "energy_above_hull_meV_per_atom": 15, "magnetic_order": "antiferromagnetic"}, "notes_on_the_results": {"notes": ["The parameters are for atoms at rest. Velocities are for the γ ray of 73 keV. The splitting has the sign of eQVzz, for the ground level's tabulated quadrupole moment Q of +751 mb (Stone, IAEA, INDC(NDS)-0833, 2021).", "At Ir the calculation gives a contact hyperfine field of size 29.4 T.", "By Löwdin's projections in the DFT code, Ir's d orbitals hold 7.71 electrons, and dxy + dx²−y² − (dxz + dyz)/2 − dz² is +0.90, with z along the axis of Vzz. These counts move charge from anions to cations, so they compare only between sites with like neighbours, and to about 0.03 electron. A positive imbalance makes Vzz more positive, but uneven p orbitals, which aren't counted, often outweigh it.", "The isomer shift is against Ir metal, from the density at the nucleus by a straight line that is fitted to the measured shifts of 7 sites. So few sites make the known error itself unsure, and five of them are complex ions, which we calculated in salts of our own choice."]}, "run_times": {"this_property": ["r²SCAN+rVV10 single point with electric field gradients (18 atoms, 392 k-points, spin-polarised): 78 s on 16 vCPUs (Intel Xeon).", "r²SCAN+rVV10 single point with electric field gradients on a coarser k-mesh as a check (18 atoms, 196 k-points, spin-polarised): 2.2 min on 4 vCPUs (Intel Xeon).", "r²SCAN+rVV10 single point (18 atoms, 196 k-points, spin-polarised): 24 s on 16 vCPUs (AMD EPYC).", "Together these used 36 vCPU-minutes."]}}